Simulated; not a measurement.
{"material": "amorphous Ge₂₈Se₆₂S₁₀", "family": "infrared chalcogenide glasses", "design": {"base": "Se", "second": "Ge", "second_percent": 28, "third": "S", "third_percent": 10, "fourth": null, "fourth_percent": 0}, "nominal_atomic_percent": {"Ge": 28.0, "S": 10.0, "Se": 62.0}, "method": "One cell of this glass, which learned potentials quenched from the melt and DFT then relaxed. One cell's values scatter about the glass's. The melts were cooled under a load, which was chosen to bring six trial glasses near their measured densities. So fast a quench leaves more disorder than a real glass has, and the composition may really crystallise or unmix. VASP then calculated the cells in r²SCAN+rVV10 at one k-point, without spin. A learned potential proposes how the ions follow a strain or a field, and directions in which it slides are pinned. That can leave one cell's modulus a fifth too high. The moduli are Voigt's averages, an upper bound. Neighbours are counted within 0.4 Å of the sum of their covalent radii but not across four-membered rings, and their means are over the atoms. The mean bond length averages each kind of bond's median. The formation energy is from the elements' crystals and molecules, with no correction. The electrons' responses are plain r²SCAN's. The spectrum is of independent electrons on a finer mesh, with the empty bands raised by HSE06's shift. Tauc's line is fitted where α is 100,000 to 400,000 per cm. The index is at 1550 nm, from that spectrum alone. The index leaves out the defects' absorption, below the Tauc gap or under 0.25 eV in r²SCAN. A nearly gapless cell's index can be a fifth from the others'.", "check_against_measurements": {"summary": "Against measurements on chalcogenide films and glasses, this method's mean error, and its root-mean-square error in a change, were: density 3% low and 4% (32 cases, and 1 with no value); Young's modulus 14% low and 20% (32 cases); index 7% high and 11% (18 cases); dielectric constant κ 4% high and 24% (8 cases, and 2 with no value); Tauc gap 22% low and 29% (27 cases). Over amorphous materials of all sorts, they were 1% high and 2% for 50 bond lengths, and 1% high and 13% for 53 coordination numbers. Between like materials the Tauc gap did no better than predicting no change. There were too few cases to judge dielectric constant κ. No formation energy or thermal conductivity was compared.", "properties": {"density": {"bar": "met", "least_change_taken_as_resolved": "10%"}, "Young's modulus": {"bar": "missed, with an error in a change of 20%, against a bar of 13% and 44% for predicting no change", "least_change_taken_as_resolved": "22%"}, "refractive index": {"bar": "missed, with an error in a change of 11%, against a bar of 3.5% and 22% for predicting no change", "least_change_taken_as_resolved": "13%"}, "mean bond length": {"bar": "missed, with an error in a change of 2.7% among films, against a bar of 2% and 22% for predicting no change", "least_change_taken_as_resolved": "4%"}, "mean coordination number": {"bar": "missed, with an error in a change of 13% (15% among films), against a bar of 10% and 69% for predicting no change", "least_change_taken_as_resolved": "17%"}}, "failed": {"Tauc gap, between like materials": "an error in a change of 29%, against a bar of 9% and 24% for predicting no change"}}, "atoms_in_the_cell": {"Ge": 28, "S": 10, "Se": 62}, "density_g_per_cm3": 3.841, "youngs_modulus_gpa": 11.701, "mean_coordination": 2.56, "mean_bond_length_angstrom": 2.351, "formation_energy_ev_per_atom": -0.185, "static_dielectric_constant": 6.789, "refractive_index": 2.303, "tauc_gap_ev": 1.589, "bulk_modulus_gpa": 9.085, "shear_modulus_gpa": 4.552, "electronic_dielectric_constant": 5.267, "hse06_gap_between_levels_at_gamma_ev": 2.346, "failures": [], "structure_from_the_learned_potential": {"cubic_cell_side_angstrom": 14.633, "positions_angstrom": {"Ge": [[10.464, 12.253, 7.973], [5.394, 6.281, 0.216], [6.879, 13.414, 13.042], [14.168, 0.854, 1.578], [2.695, 11.87, 7.639], [7.088, 3.151, 0.466], [11.73, 7.73, 1.716], [10.809, 5.685, 11.402], [4.957, 1.851, 13.304], [8.61, 2.085, 3.567], [8.297, 3.748, 6.022], [3.156, 6.14, 4.651], [0.617, 4.154, 6.414], [6.021, 2.612, 8.424], [1.382, 3.491, 3.04], [1.359, 11.679, 14.315], [1.138, 12.543, 3.099], [3.959, 0.401, 8.138], [4.385, 11.829, 1.807], [13.221, 6.415, 7.588], [12.164, 9.148, 8.169], [9.297, 13.065, 4.871], [8.047, 5.513, 9.102], [10.322, 10.004, 3.162], [3.395, 5.202, 12.894], [12.808, 4.287, 1.332], [9.334, 12.409, 10.841], [4.408, 8.397, 3.146]], "S": [[0.252, 11.234, 1.544], [12.083, 8.727, 3.698], [5.176, 7.089, 4.793], [11.674, 10.824, 6.798], [8.056, 2.234, 7.616], [11.465, 3.899, 12.652], [13.401, 5.201, 5.765], [7.197, 5.291, 1.05], [3.404, 5.322, 0.484], [10.361, 14.011, 6.611]], "Se": [[1.751, 7.334, 10.298], [11.547, 12.778, 10.028], [4.403, 13.198, 6.711], [2.133, 7.718, 3.187], [1.329, 13.969, 13.591], [3.29, 9.612, 7.178], [9.05, 10.792, 12.559], [0.537, 12.321, 6.721], [4.622, 14.173, 12.819], [5.385, 6.418, 12.485], [5.728, 8.412, 1.184], [5.927, 4.611, 9.674], [10.847, 12.306, 3.232], [7.918, 11.289, 5.703], [3.068, 9.282, 10.793], [6.731, 11.121, 12.41], [5.7, 0.673, 9.715], [3.6, 4.13, 3.51], [0.098, 10.47, 12.658], [8.241, 7.631, 10.198], [14.362, 8.504, 7.569], [7.992, 5.961, 6.756], [5.069, 2.056, 1.048], [9.135, 2.254, 1.248], [3.195, 2.946, 12.123], [9.942, 9.107, 0.988], [7.667, 14.606, 4.132], [12.3, 2.145, 2.223], [10.853, 5.529, 1.808], [8.248, 9.516, 4.198], [0.028, 5.357, 2.377], [13.564, 7.87, 0.227], [1.529, 2.069, 1.172], [13.396, 4.242, 13.636], [7.694, 13.722, 0.603], [4.525, 10.615, 3.856], [12.655, 7.264, 11.085], [8.525, 14.468, 11.676], [12.851, 9.947, 13.912], [0.843, 10.948, 4.856], [4.64, 9.242, 9.074], [11.012, 7.189, 7.555], [8.377, 11.566, 8.832], [8.886, 6.776, 12.288], [4.173, 2.423, 6.942], [10.301, 2.978, 4.979], [11.886, 9.428, 10.547], [2.327, 5.788, 6.827], [3.143, 13.702, 2.533], [13.728, 14.409, 14.132], [0.738, 2.297, 4.985], [1.43, 6.442, 12.407], [2.406, 12.479, 9.934], [13.997, 5.133, 9.497], [6.825, 3.507, 4.194], [6.766, 11.892, 1.705], [3.535, 10.775, 14.453], [1.86, 0.043, 9.218], [9.977, 4.251, 9.692], [7.08, 2.763, 12.763], [0.154, 3.127, 8.479], [14.175, 14.215, 3.58]]}}, "structure_relaxed_by_dft": {"cubic_cell_side_angstrom": 14.635, "positions_angstrom": {"Ge": [[10.464, 12.24, 7.934], [5.398, 6.287, 0.191], [6.949, 13.395, 13.077], [14.173, 0.843, 1.603], [2.679, 11.868, 7.663], [7.112, 3.161, 0.449], [11.695, 7.717, 1.672], [10.814, 5.728, 11.423], [4.977, 1.805, 13.302], [8.632, 2.143, 3.554], [8.284, 3.801, 6.037], [3.15, 6.144, 4.622], [0.648, 4.143, 6.393], [6.025, 2.616, 8.453], [1.372, 3.491, 3.017], [1.33, 11.67, 14.347], [1.141, 12.511, 3.12], [3.981, 0.376, 8.2], [4.389, 11.843, 1.797], [13.205, 6.373, 7.577], [12.165, 9.139, 8.137], [9.278, 13.083, 4.845], [8.02, 5.549, 9.152], [10.319, 9.989, 3.181], [3.401, 5.165, 12.873], [12.824, 4.283, 1.346], [9.378, 12.396, 10.829], [4.421, 8.413, 3.117]], "S": [[0.242, 11.178, 1.581], [12.106, 8.712, 3.654], [5.182, 7.085, 4.758], [11.648, 10.796, 6.736], [8.053, 2.251, 7.605], [11.456, 3.922, 12.667], [13.412, 5.173, 5.744], [7.21, 5.306, 1.041], [3.447, 5.255, 0.47], [10.349, 14.022, 6.587]], "Se": [[1.682, 7.413, 10.34], [11.588, 12.761, 9.972], [4.423, 13.188, 6.76], [2.147, 7.722, 3.141], [1.301, 13.967, 13.635], [3.265, 9.606, 7.194], [9.131, 10.742, 12.525], [0.535, 12.349, 6.735], [4.676, 14.122, 12.834], [5.371, 6.428, 12.458], [5.744, 8.425, 1.155], [5.92, 4.599, 9.727], [10.832, 12.292, 3.232], [7.886, 11.33, 5.695], [3.045, 9.333, 10.817], [6.808, 11.093, 12.444], [5.768, 0.656, 9.735], [3.594, 4.113, 3.521], [0.047, 10.508, 12.665], [8.224, 7.677, 10.236], [14.366, 8.461, 7.548], [7.9, 5.991, 6.8], [5.118, 2.03, 1.045], [9.173, 2.298, 1.234], [3.2, 2.896, 12.124], [9.864, 9.088, 1.016], [7.678, 0.021, 4.093], [12.344, 2.168, 2.315], [10.847, 5.506, 1.776], [8.247, 9.538, 4.224], [0.06, 5.377, 2.341], [13.429, 7.829, 0.077], [1.508, 2.071, 1.136], [13.397, 4.206, 13.654], [7.693, 13.774, 0.651], [4.51, 10.623, 3.851], [12.667, 7.274, 11.054], [8.596, 14.457, 11.711], [12.788, 9.994, 13.905], [0.83, 10.94, 4.897], [4.611, 9.244, 9.092], [10.995, 7.173, 7.544], [8.354, 11.62, 8.818], [8.898, 6.83, 12.327], [4.161, 2.405, 6.988], [10.308, 3.05, 4.989], [11.937, 9.459, 10.52], [2.306, 5.838, 6.799], [3.132, 13.704, 2.53], [13.695, 14.388, 14.173], [0.753, 2.277, 4.97], [1.437, 6.421, 12.42], [2.392, 12.425, 9.969], [14.02, 5.113, 9.48], [6.84, 3.569, 4.179], [6.768, 11.906, 1.688], [3.518, 10.765, 14.468], [1.895, 0.031, 9.305], [9.952, 4.284, 9.712], [7.084, 2.765, 12.75], [0.2, 3.113, 8.458], [14.209, 14.212, 3.612]]}}, "run_times": ["melt and quench on a learned NEP in LAMMPS, and an anneal on PET-MAD-S 1.6, 6 runs (100 atoms): 1,118 to 1,173 s each on 4 vCPUs (AMD EPYC).", "r²SCAN+rVV10 relaxation in VASP, 6 runs (100 atoms): 340 to 1,731 s each on 16 vCPUs (AMD EPYC, Intel Xeon).", "r²SCAN response to a field in VASP, 4 runs (100 atoms): 1,503 to 2,465 s each on 16 vCPUs (AMD EPYC).", "r²SCAN+rVV10 force constants in VASP, 4 runs (100 atoms): 532 to 668 s each on 16 vCPUs (AMD EPYC).", "r²SCAN+rVV10 elastic constants in VASP, 6 runs (100 atoms): 816 to 2,507 s each on 16 vCPUs (AMD EPYC, Intel Xeon).", "HSE06 levels in VASP, 4 runs (100 atoms): 161 to 336 s each on 16 vCPUs (AMD EPYC).", "r²SCAN optical spectrum in VASP, 4 runs (100 atoms): 415 to 795 s each on 16 vCPUs (AMD EPYC, Intel Xeon)."]}